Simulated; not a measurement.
{"formula": "MgAl5", "space_group": "Amm2", "property": "Bader charges", "method": {"name": "r²SCAN, with Bader's analysis of the density", "program": "our DFT code", "known_error": "In our tests on over 100 crystals, our DFT code's and VASP's mean charges of an element differed by 0.01 e in the median, and by about 0.3 e at most, in perchlorates, where our DFT code's match a calculation with all the electrons."}, "notes": ["Sites are numbered by element in the order of the structure's list, and are given only where an element's atoms differ by 0.05 e or more.", "A Bader charge is not an oxidation state: in a salt it's usually smaller, and in an alloy it also counts how the atoms share the space.", "Our own script averages the atoms' charges, and gives any maximum of the density on a bond between two like atoms of a non-metal or metalloid to those atoms.", "Electrons between the atoms, as in an electride, count as an atom's unless the density has a maximum there."], "caution": "The crystal's structure or ground state is in some doubt; see the notes after the results.", "values": {"mean_charges_e": {"Mg": 1.51, "Al": -0.3}, "charges_of_unlike_sites_e": {"Al1": -0.33, "Al2": -0.31, "Al3": -0.19, "Al4": -0.64, "Al5": -0.05}, "mean_basin_volumes_Å3": {"Mg": 6.1, "Al": 19.0}}, "structure": {"cell": {"a": 4.737, "b": 2.863, "c": 14.944}, "sites": [["Mg", "2a", 0, 0, 0], ["Al", "2a", 0, 0, 0.3299], ["Al", "2a", 0, 0, 0.6706], ["Al", "2b", 0.5, 0, 0.1135], ["Al", "2b", 0.5, 0, 0.4396], ["Al", "2b", 0.5, 0, 0.7776]], "relaxed_in": "r²SCAN", "starting_structure": "a calculated one from the Alexandria database"}, "ground_state": {"method": "r²SCAN", "program": "our DFT code", "energy_above_hull_meV_per_atom": 57, "magnetic_order": "none"}, "notes_on_the_results": {"notes": ["The remaining notes are on the crystal's structure and ground state.", "Only estimates put some other structures of this formula higher, so one may still be lower. They rest on stored DFT results in our DFT code's r²SCAN+rVV10, shifted by a fit to the scale of our DFT code's r²SCAN. Only the shift depends on structures that a learned potential relaxed."]}, "run_times": {"this_property": ["Our DFT code, r²SCAN single point with Bader charges (6 atoms, 972 k-points): 15 s on 4 vCPUs (Intel Xeon)."]}}